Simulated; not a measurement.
{"formula": "SrLaAgTeSe2", "space_group": "Cmcm", "property": "effective masses", "method": {"name": "r²SCAN+rVV10 without spin–orbit coupling or phonons, as the bare bands' conductivity masses, averaged over each edge's carriers at 300 K", "program": "The DFT code and BoltzTraP2 26.3.1", "known_error": "In our tests against HSE06 with spin–orbit coupling, r²SCAN's mean masses were 8% off for the electrons of 12 semiconductors and 13% off for the holes of nine, which were mostly too light."}, "notes": ["A carrier's mass is the harmonic mean over directions.", "The distance to the next band is the least at one k-point, among the states within 0.1 eV of the edge.", "Spin–orbit coupling on its heavy atoms can change the masses markedly.", "Coordinates of k are in the reciprocal axes of the conventional cell.", "The remaining notes are on the crystal's structure and ground state.", "r²SCAN+rVV10 puts Cu's and Ag's filled d levels too high, so such a compound's gap is typically 0.6 to 1.1 eV too narrow, and can close.", "With spin–orbit coupling a gap in r²SCAN+rVV10 is usually too narrow, so it needn't be nearer the real one than the gap without."], "values": {"electron_mass_mₑ": 0.92, "electron_masses_by_direction_mₑ": {"along a": 0.49, "along c": 1.3, "along b": 2.3}, "electron_density_of_states_mass_mₑ": 1.4, "effective_density_of_conduction_states_at_300_K_per_cm3": 4e+19, "conduction_bottom_at": "zone-boundary point k = (0, 1, 0)", "distance_to_the_next_conduction_band_eV": 0.12, "hole_mass_mₑ": 0.68, "hole_masses_by_direction_mₑ": {"along a": 0.27, "along c": 1.3, "along b": 50}, "hole_density_of_states_mass_mₑ": 1.6, "effective_density_of_valence_states_at_300_K_per_cm3": 5.1e+19, "valence_top_at": "Γ", "distance_to_the_next_valence_band_eV": 0.04}, "structure": {"cell": {"a": 4.311, "b": 14.296, "c": 11.625}, "sites": [["Ag", "4c", 0, 0.4795, 0.25], ["Sr", "4c", 0, 0.7777, 0.25], ["La", "4a", 0, 0, 0], ["Te", "4c", 0, 0.1026, 0.25], ["Se", "8f", 0, 0.3639, 0.0729]], "relaxed_in": "r²SCAN+rVV10", "starting_structure": "a calculated one from the Open Quantum Materials Database"}, "ground_state": {"method": "r²SCAN+rVV10", "program": "dft", "energy_above_hull_meV_per_atom": 76, "magnetic_order": "none"}, "run_times": {"this_property": ["r²SCAN+rVV10 single point with band energies, 5 runs (12 atoms, 24 k-points): from 11 s (bands at 40 k-points) to 26 s (bands at 320 k-points) on 16 vCPUs (AMD EPYC), summing to 1.7 min.", "r²SCAN+rVV10 single point with band energies, 2 runs (12 atoms, 24 k-points): 12 s (bands at 1 k-point) and 15 s (bands at 9 k-points) on 4 vCPUs (AMD EPYC).", "BoltzTraP2, band interpolation and Boltzmann transport (12 atoms, 6 bands, 371 irreducible k-points): 16 s on 4 vCPUs (AMD EPYC).", "Together these used 30 vCPU-minutes."]}}